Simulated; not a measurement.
{"fragment": "SiF3", "formula": "SiF3", "face": "Mo(321)", "about": "Part of a network of reactions for the thermal atomic layer deposition of Mo on itself. The slab was cut from the crystal at rev-vdW-DF2's lattice (a = 3.149 Å), and is 8.2 Å thick, with its lowest 45% of atoms held. It has narrow (110) terraces, between close-packed steps. In rev-vdW-DF2's tests of this slab with Cl, CO and an adatom, a finer k-mesh than the energies' moved an energy of adsorption by up to 0.02 eV (0.9%), a wider cell (where the site was the same) by 0.010 eV (0.5%), and more held layers by 0.007 eV (0.4%), where the percentages are of those energies' mean size.", "method": "Plane-wave PAW DFT. rev-vdW-DF2 made the structures and vibrations, from starts that learned potentials proposed, and r²SCAN+rVV10, optB88-vdW and RPBE are single points on those structures. optB88-vdW is close kin to rev-vdW-DF2, so their agreement shows little, and RPBE has no dispersion, so it binds large fragments too weakly. A star marks what is adsorbed. Each fragment is alone in its cell on a clean face, where a film that grows is crowded and rough. Energies are electronic, with no zero-point energy unless they say so. The slab is Mo66, with its lowest 30 atoms held, in a cell of 1.11 nm² by 25 Å, with a dipole correction. Its k-mesh is 2×2 shifted for structures and 3×3 for energies, which are extrapolated from a Gaussian smearing of 0.2 eV. Each energy had a search for lower electronic states. rev-vdW-DF2's also tested for a magnet, and the other methods have spin only where it found one. Free molecules and solids were relaxed in rev-vdW-DF2 too, in cells and meshes of their own, and each method has one cutoff for them and the slab. Atoms count as bonded within 1.22 times the sum of their covalent radii plus 0.1 Å, and hollows of different stacking aren't told apart. Wavenumbers are with the slab held still, so by the reduced mass the stretch of a bond to one of its atoms is too low, by up to about half where that atom is much the lighter.", "search": "The learned potential PET-MAD relaxed 112 starts, which were made by docking it at random sites. It then tried 64 changes to the lowest. Another learned potential relaxed 144 more starts. DFT relaxed 4 of the proposed structures.", "known_errors": ["Against 9 binding energies of H, O and small molecules on Ru, Rh and Ir, derived from measurements, the mean absolute error was 0.33 eV (29% of the mean size) in rev-vdW-DF2, 0.49 (43%) in r²SCAN+rVV10, 0.33 (29%) in optB88-vdW and 0.29 (25%) in RPBE. In rev-vdW-DF2, all of them were too strong. RPBE's error is mostly that of NH₃ and two alkanes, which it binds too weakly or not at all. In rev-vdW-DF2, 7 differences between them of over 0.2 eV (0.61 on average) were 25% off, and 100% had the right sign. So rev-vdW-DF2 missed our pass mark (0.2 eV and 25%, with differences under 50% off and 85% right in sign). Trends between faces are barely tested. No measured case had a halogen, a precursor or a large ligand, or was on Mo or a compound.", "A random 75 early fragments were searched again, about three times as hard and from another seed. In rev-vdW-DF2 that found a state over 0.1 eV lower (3% of a mean formation energy) in 6 of them, by at most 0.8 eV. The larger ones among them had had about 50 to 65 starts on PET-MAD, where later ones have 112."], "first_starts_that_became_something_else_on_PET-MAD": {"SiF2* + F*": 6, "SiF* + 2 F*": 2}, "formation_energy_eV": {"reaction": "3 HF(g) + SiH4(g) → SiF3* + 3.5 H2(g)", "rev-vdW-DF2": -5.32, "r²SCAN+rVV10": -5.81, "optB88-vdW": -5.44, "RPBE": -4.21, "range": "1.60 eV, 31% of their mean size (0.49 eV without RPBE)", "signs": "agree"}, "in_rev-vdW-DF2": {"bonded": "F to 1 Mo (×2); Si to 5 Mo", "bonds_to_the_slab_Å": {"F1–Mo(s)": [2.37], "Si2–Mo(s)": [2.51, 2.95, 2.97, 3.05, 3.06], "F3–Mo(s)": [2.26]}, "own_bonds_Å": {"F1–Si2": 1.69, "Si2–F3": 1.73, "Si2–F4": 1.62}, "bader_charge_e": -0.78, "bader_charges_e": {"F1": -0.86, "Si2": 1.8, "F3": -0.85, "F4": -0.87}, "work_function_eV": {"clean": 4.45, "with_it": 4.8}, "d_band_centre_of_the_bonded_atoms_when_clean_eV": -0.19, "largest_move_of_a_slab_atom_Å": 0.1, "wavenumbers_cm-1": "64 82 105 145 186 209 271 296 427 553 639 793", "poses_and_their_eV_above_it_on_the_structures_mesh": [["F to 1 Mo (×2); Si to 5 Mo", 0.0], ["Si to 4 Mo; F to 1 Mo (×2)", 0.06], ["Si to 3 Mo; F to 1 Mo (×2)", 0.26], ["Si to 3 Mo; F to 1 Mo", 0.37]], "structure_Å": "F1 0.00 0.00 1.53; Si2 -1.61 -0.14 1.05; F3 -1.82 -1.64 1.90; F4 -2.29 0.80 2.18; Mo(s) 0.71 0.40 -0.69; Mo(s) -2.25 -0.13 -1.37; Mo(s) -1.32 2.32 -0.74; Mo(s) -2.24 -2.87 0.05; Mo(s) -4.36 -0.93 -0.01"}, "run_times": ["a search for a fragment's poses with the learned potential PET-MAD (70 atoms): 366 s on 16 vCPUs (AMD EPYC).", "relaxations with a learned potential, and not DFT (70 atoms): 31 s on one shared H100.", "rev-vdW-DF2 relaxation of a slab, 5 runs (66 to 70 atoms): 29 to 132 s each on 16 vCPUs (AMD EPYC, Intel Xeon).", "rev-vdW-DF2 single point on a slab, with a search for lower electronic states, 4 runs (66 to 70 atoms): 16 to 397 s each on 16 vCPUs (AMD EPYC).", "r²SCAN+rVV10 single point on a slab, with a search for lower electronic states, 2 runs (66 to 70 atoms): 117 to 199 s each on 16 vCPUs (AMD EPYC).", "optB88-vdW single point on a slab, with a search for lower electronic states, 2 runs (66 to 70 atoms): 36 to 68 s each on 16 vCPUs (AMD EPYC).", "RPBE single point on a slab, with a search for lower electronic states, 2 runs (66 to 70 atoms): 34 to 54 s each on 16 vCPUs (AMD EPYC).", "rev-vdW-DF2 force constants of an adsorbate by finite differences in the DFT code (70 atoms): 694 s on 16 vCPUs (Intel Xeon)."]}